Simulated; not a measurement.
{"series": "dissociative adsorption, as the crystal changes (reaction: NH₃(g) → NH₂* + H*; face: (11-20); cover of the other sites: none; site: two bonded surface atoms)", "what_changes": "the crystal", "about": "These values are gathered from the members' own records, and the series may have further members that aren't given here. A pair of members is compared in the methods that have both. The methods disagree on it if two put it in opposite orders, each by more than any stated margin, and it's otherwise too close to tell if one is within that margin. Signs are counted likewise. A percentage is null where the mean size is within the margin. Agreement between methods doesn't show that they're right.", "quantities": [{"quantity": "the barrier from the lowest earlier minimum on the surface to the saddle, in eV", "methods_and_checks": ["Plane-wave PAW DFT on slabs in the DFT code, with no zero-point terms. A learned potential proposed the structures, r²SCAN+rVV10 converged them, and any other method is a single point on those. This sort of step missed our check against measurements. Against 3 measured activation energies of hydrides' and HCl's sticking on Si(001) and Ge(001), with zero-point terms added and the lowest of our mechanisms for each, r²SCAN+rVV10 was off by 0.33 eV on average (98% of their mean size), and too low in each. On the same structures the error was 0.26 eV (77%) in HSE06-D3(BJ), 0.21 eV (62%) in rev-vdW-DF2, 0.19 eV (57%) in RPBE. An apparent activation energy of sticking is only a rough measure of the saddle's energy from the gas. RPBE has no dispersion term, so can put a state that dispersion binds, as it does a large adsorbed molecule, far too high. The methods' agreement is therefore also counted without it."], "members": [{"member": "AlN, at two bonded surface atoms (bare Al and bare N)", "r²SCAN+rVV10": 1.29, "HSE06-D3(BJ)": 1.32, "rev-vdW-DF2": 1.27, "RPBE": 1.22, "ωB97M-V": 1.4}, {"member": "GaN, at two bonded surface atoms (bare Ga and bare N)", "r²SCAN+rVV10": 1.38, "HSE06-D3(BJ)": 1.39, "rev-vdW-DF2": 1.36, "RPBE": 1.31, "ωB97M-V": 1.47}, {"member": "InN, at two bonded surface atoms (bare In and bare N)", "r²SCAN+rVV10": 1.21, "HSE06-D3(BJ)": 1.23, "rev-vdW-DF2": 1.2, "RPBE": 1.14, "ωB97M-V": 1.3}], "agreement": {"margin": 0.03, "all methods but RPBE": {"on_each_member's_sign": {"agree": 3, "disagree": 0}, "on_each_pair's_order": {"agree": 3, "disagree": 0}}, "all methods": {"on_each_member's_sign": {"agree": 3, "disagree": 0}, "on_each_pair's_order": {"agree": 3, "disagree": 0}}, "HSE06-D3(BJ) against r²SCAN+rVV10": {"on_each_member's_sign": {"agree": 3, "disagree": 0}, "on_each_pair's_order": {"agree": 3, "disagree": 0}, "mean_difference": 0.02, "mean_absolute_difference_as_percent_of_the_mean_size": 1.5, "mean_absolute_difference_in_changes_between_members_as_percent_of_their_mean_size": 11.8}, "rev-vdW-DF2 against r²SCAN+rVV10": {"on_each_member's_sign": {"agree": 3, "disagree": 0}, "on_each_pair's_order": {"agree": 3, "disagree": 0}, "mean_difference": -0.0167, "mean_absolute_difference_as_percent_of_the_mean_size": 1.3, "mean_absolute_difference_in_changes_between_members_as_percent_of_their_mean_size": 5.9}, "ωB97M-V against r²SCAN+rVV10": {"on_each_member's_sign": {"agree": 3, "disagree": 0}, "on_each_pair's_order": {"agree": 3, "disagree": 0}, "mean_difference": 0.0967, "mean_absolute_difference_as_percent_of_the_mean_size": 7.5, "mean_absolute_difference_in_changes_between_members_as_percent_of_their_mean_size": 11.8}, "RPBE against r²SCAN+rVV10": {"on_each_member's_sign": {"agree": 3, "disagree": 0}, "on_each_pair's_order": {"agree": 3, "disagree": 0}, "mean_difference": -0.07, "mean_absolute_difference_as_percent_of_the_mean_size": 5.4, "mean_absolute_difference_in_changes_between_members_as_percent_of_their_mean_size": 0.0}}}, {"quantity": "the largest rise on the whole way from the reactants to the products, any desorption included, in eV", "methods_and_checks": ["Plane-wave PAW DFT on slabs in the DFT code, with no zero-point terms. A learned potential proposed the structures, r²SCAN+rVV10 converged them, and any other method is a single point on those. This sort of step missed our check against measurements. Against 3 measured activation energies of hydrides' and HCl's sticking on Si(001) and Ge(001), with zero-point terms added and the lowest of our mechanisms for each, r²SCAN+rVV10 was off by 0.33 eV on average (98% of their mean size), and too low in each. On the same structures the error was 0.26 eV (77%) in HSE06-D3(BJ), 0.21 eV (62%) in rev-vdW-DF2, 0.19 eV (57%) in RPBE. An apparent activation energy of sticking is only a rough measure of the saddle's energy from the gas. RPBE has no dispersion term, so can put a state that dispersion binds, as it does a large adsorbed molecule, far too high. The methods' agreement is therefore also counted without it."], "members": [{"member": "AlN, at two bonded surface atoms (bare Al and bare N)", "r²SCAN+rVV10": 1.29, "HSE06-D3(BJ)": 1.32, "rev-vdW-DF2": 1.27, "RPBE": 1.22, "ωB97M-V": 1.4}, {"member": "GaN, at two bonded surface atoms (bare Ga and bare N)", "r²SCAN+rVV10": 1.38, "HSE06-D3(BJ)": 1.39, "rev-vdW-DF2": 1.36, "RPBE": 1.31, "ωB97M-V": 1.47}, {"member": "InN, at two bonded surface atoms (bare In and bare N)", "r²SCAN+rVV10": 1.21, "HSE06-D3(BJ)": 1.23, "rev-vdW-DF2": 1.2, "RPBE": 1.14, "ωB97M-V": 1.3}], "agreement": {"margin": 0.03, "all methods but RPBE": {"on_each_member's_sign": {"agree": 3, "disagree": 0}, "on_each_pair's_order": {"agree": 3, "disagree": 0}}, "all methods": {"on_each_member's_sign": {"agree": 3, "disagree": 0}, "on_each_pair's_order": {"agree": 3, "disagree": 0}}, "HSE06-D3(BJ) against r²SCAN+rVV10": {"on_each_member's_sign": {"agree": 3, "disagree": 0}, "on_each_pair's_order": {"agree": 3, "disagree": 0}, "mean_difference": 0.02, "mean_absolute_difference_as_percent_of_the_mean_size": 1.5, "mean_absolute_difference_in_changes_between_members_as_percent_of_their_mean_size": 11.8}, "rev-vdW-DF2 against r²SCAN+rVV10": {"on_each_member's_sign": {"agree": 3, "disagree": 0}, "on_each_pair's_order": {"agree": 3, "disagree": 0}, "mean_difference": -0.0167, "mean_absolute_difference_as_percent_of_the_mean_size": 1.3, "mean_absolute_difference_in_changes_between_members_as_percent_of_their_mean_size": 5.9}, "ωB97M-V against r²SCAN+rVV10": {"on_each_member's_sign": {"agree": 3, "disagree": 0}, "on_each_pair's_order": {"agree": 3, "disagree": 0}, "mean_difference": 0.0967, "mean_absolute_difference_as_percent_of_the_mean_size": 7.5, "mean_absolute_difference_in_changes_between_members_as_percent_of_their_mean_size": 11.8}, "RPBE against r²SCAN+rVV10": {"on_each_member's_sign": {"agree": 3, "disagree": 0}, "on_each_pair's_order": {"agree": 3, "disagree": 0}, "mean_difference": -0.07, "mean_absolute_difference_as_percent_of_the_mean_size": 5.4, "mean_absolute_difference_in_changes_between_members_as_percent_of_their_mean_size": 0.0}}}, {"quantity": "the saddle's energy from the gas, in eV", "methods_and_checks": ["Plane-wave PAW DFT on slabs in the DFT code, with no zero-point terms. A learned potential proposed the structures, r²SCAN+rVV10 converged them, and any other method is a single point on those. This sort of step missed our check against measurements. Against 3 measured activation energies of hydrides' and HCl's sticking on Si(001) and Ge(001), with zero-point terms added and the lowest of our mechanisms for each, r²SCAN+rVV10 was off by 0.33 eV on average (98% of their mean size), and too low in each. On the same structures the error was 0.26 eV (77%) in HSE06-D3(BJ), 0.21 eV (62%) in rev-vdW-DF2, 0.19 eV (57%) in RPBE. An apparent activation energy of sticking is only a rough measure of the saddle's energy from the gas. RPBE has no dispersion term, so can put a state that dispersion binds, as it does a large adsorbed molecule, far too high. The methods' agreement is therefore also counted without it."], "members": [{"member": "AlN, at two bonded surface atoms (bare Al and bare N)", "r²SCAN+rVV10": -0.7, "HSE06-D3(BJ)": -0.69, "rev-vdW-DF2": -0.59, "RPBE": -0.14, "ωB97M-V": -0.54}, {"member": "GaN, at two bonded surface atoms (bare Ga and bare N)", "r²SCAN+rVV10": -0.39, "HSE06-D3(BJ)": -0.36, "rev-vdW-DF2": -0.26, "RPBE": 0.22, "ωB97M-V": -0.26}, {"member": "InN, at two bonded surface atoms (bare In and bare N)", "r²SCAN+rVV10": -0.35, "HSE06-D3(BJ)": -0.33, "rev-vdW-DF2": -0.21, "RPBE": 0.23, "ωB97M-V": -0.27}], "agreement": {"margin": 0.03, "all methods but RPBE": {"on_each_member's_sign": {"agree": 3, "disagree": 0}, "on_each_pair's_order": {"agree": 2, "disagree": 0, "too_close_to_tell": 1}}, "all methods": {"on_each_member's_sign": {"agree": 1, "disagree": 2}, "on_each_pair's_order": {"agree": 2, "disagree": 0, "too_close_to_tell": 1}}, "HSE06-D3(BJ) against r²SCAN+rVV10": {"on_each_member's_sign": {"agree": 3, "disagree": 0}, "on_each_pair's_order": {"agree": 2, "disagree": 0, "too_close_to_tell": 1}, "mean_difference": 0.02, "mean_absolute_difference_as_percent_of_the_mean_size": 4.2, "mean_absolute_difference_in_changes_between_members_as_percent_of_their_mean_size": 5.7}, "rev-vdW-DF2 against r²SCAN+rVV10": {"on_each_member's_sign": {"agree": 3, "disagree": 0}, "on_each_pair's_order": {"agree": 3, "disagree": 0}, "mean_difference": 0.127, "mean_absolute_difference_as_percent_of_the_mean_size": 26.4, "mean_absolute_difference_in_changes_between_members_as_percent_of_their_mean_size": 8.6}, "ωB97M-V against r²SCAN+rVV10": {"on_each_member's_sign": {"agree": 3, "disagree": 0}, "on_each_pair's_order": {"agree": 2, "disagree": 0, "too_close_to_tell": 1}, "mean_difference": 0.123, "mean_absolute_difference_as_percent_of_the_mean_size": 25.7, "mean_absolute_difference_in_changes_between_members_as_percent_of_their_mean_size": 22.9}, "RPBE against r²SCAN+rVV10": {"on_each_member's_sign": {"agree": 1, "disagree": 2}, "on_each_pair's_order": {"agree": 2, "disagree": 0, "too_close_to_tell": 1}, "mean_difference": 0.583, "mean_absolute_difference_as_percent_of_the_mean_size": 121.5, "mean_absolute_difference_in_changes_between_members_as_percent_of_their_mean_size": 14.3}}}, {"quantity": "the adsorption energy, in eV", "methods_and_checks": ["Plane-wave PAW DFT on slabs in the DFT code, with no zero-point terms. A learned potential proposed the structures, r²SCAN+rVV10 converged them, and any other method is a single point on those. This sort of step missed our check against measurements. Against 3 measured activation energies of hydrides' and HCl's sticking on Si(001) and Ge(001), with zero-point terms added and the lowest of our mechanisms for each, r²SCAN+rVV10 was off by 0.33 eV on average (98% of their mean size), and too low in each. On the same structures the error was 0.26 eV (77%) in HSE06-D3(BJ), 0.21 eV (62%) in rev-vdW-DF2, 0.19 eV (57%) in RPBE. An apparent activation energy of sticking is only a rough measure of the saddle's energy from the gas. RPBE has no dispersion term, so can put a state that dispersion binds, as it does a large adsorbed molecule, far too high. The methods' agreement is therefore also counted without it."], "members": [{"member": "AlN, at two bonded surface atoms (bare Al and bare N)", "r²SCAN+rVV10": -1.99, "HSE06-D3(BJ)": -2.01, "rev-vdW-DF2": -1.85, "RPBE": -1.36, "ωB97M-V": -1.94}, {"member": "GaN, at two bonded surface atoms (bare Ga and bare N)", "r²SCAN+rVV10": -1.77, "HSE06-D3(BJ)": -1.75, "rev-vdW-DF2": -1.61, "RPBE": -1.08, "ωB97M-V": -1.73}, {"member": "InN, at two bonded surface atoms (bare In and bare N)", "r²SCAN+rVV10": -1.56, "HSE06-D3(BJ)": -1.55, "rev-vdW-DF2": -1.41, "RPBE": -0.91, "ωB97M-V": -1.57}], "agreement": {"margin": 0.03, "all methods but RPBE": {"on_each_member's_sign": {"agree": 3, "disagree": 0}, "on_each_pair's_order": {"agree": 3, "disagree": 0}}, "all methods": {"on_each_member's_sign": {"agree": 3, "disagree": 0}, "on_each_pair's_order": {"agree": 3, "disagree": 0}}, "HSE06-D3(BJ) against r²SCAN+rVV10": {"on_each_member's_sign": {"agree": 3, "disagree": 0}, "on_each_pair's_order": {"agree": 3, "disagree": 0}, "mean_difference": 0.00333, "mean_absolute_difference_as_percent_of_the_mean_size": 0.9, "mean_absolute_difference_in_changes_between_members_as_percent_of_their_mean_size": 9.3}, "rev-vdW-DF2 against r²SCAN+rVV10": {"on_each_member's_sign": {"agree": 3, "disagree": 0}, "on_each_pair's_order": {"agree": 3, "disagree": 0}, "mean_difference": 0.15, "mean_absolute_difference_as_percent_of_the_mean_size": 8.5, "mean_absolute_difference_in_changes_between_members_as_percent_of_their_mean_size": 4.7}, "ωB97M-V against r²SCAN+rVV10": {"on_each_member's_sign": {"agree": 3, "disagree": 0}, "on_each_pair's_order": {"agree": 3, "disagree": 0}, "mean_difference": 0.0267, "mean_absolute_difference_as_percent_of_the_mean_size": 1.9, "mean_absolute_difference_in_changes_between_members_as_percent_of_their_mean_size": 14.0}, "RPBE against r²SCAN+rVV10": {"on_each_member's_sign": {"agree": 3, "disagree": 0}, "on_each_pair's_order": {"agree": 3, "disagree": 0}, "mean_difference": 0.657, "mean_absolute_difference_as_percent_of_the_mean_size": 37.0, "mean_absolute_difference_in_changes_between_members_as_percent_of_their_mean_size": 14.0}}}, {"quantity": "the reaction energy, in eV", "methods_and_checks": ["Plane-wave PAW DFT on slabs in the DFT code, with no zero-point terms. A learned potential proposed the structures, r²SCAN+rVV10 converged them, and any other method is a single point on those. This sort of step missed our check against measurements. Against 3 measured activation energies of hydrides' and HCl's sticking on Si(001) and Ge(001), with zero-point terms added and the lowest of our mechanisms for each, r²SCAN+rVV10 was off by 0.33 eV on average (98% of their mean size), and too low in each. On the same structures the error was 0.26 eV (77%) in HSE06-D3(BJ), 0.21 eV (62%) in rev-vdW-DF2, 0.19 eV (57%) in RPBE. An apparent activation energy of sticking is only a rough measure of the saddle's energy from the gas. RPBE has no dispersion term, so can put a state that dispersion binds, as it does a large adsorbed molecule, far too high. The methods' agreement is therefore also counted without it."], "members": [{"member": "AlN, at two bonded surface atoms (bare Al and bare N)", "r²SCAN+rVV10": -1.61, "HSE06-D3(BJ)": -1.62, "rev-vdW-DF2": -1.45, "RPBE": -1.02, "ωB97M-V": -1.6}, {"member": "GaN, at two bonded surface atoms (bare Ga and bare N)", "r²SCAN+rVV10": -1.39, "HSE06-D3(BJ)": -1.39, "rev-vdW-DF2": -1.21, "RPBE": -0.76, "ωB97M-V": -1.41}, {"member": "InN, at two bonded surface atoms (bare In and bare N)", "r²SCAN+rVV10": -1.38, "HSE06-D3(BJ)": -1.41, "rev-vdW-DF2": -1.18, "RPBE": -0.79, "ωB97M-V": -1.48}], "agreement": {"margin": 0.03, "all methods but RPBE": {"on_each_member's_sign": {"agree": 3, "disagree": 0}, "on_each_pair's_order": {"agree": 2, "disagree": 0, "too_close_to_tell": 1}}, "all methods": {"on_each_member's_sign": {"agree": 3, "disagree": 0}, "on_each_pair's_order": {"agree": 2, "disagree": 0, "too_close_to_tell": 1}}, "HSE06-D3(BJ) against r²SCAN+rVV10": {"on_each_member's_sign": {"agree": 3, "disagree": 0}, "on_each_pair's_order": {"agree": 2, "disagree": 0, "too_close_to_tell": 1}, "mean_difference": -0.0133, "mean_absolute_difference_as_percent_of_the_mean_size": 0.9, "mean_absolute_difference_in_changes_between_members_as_percent_of_their_mean_size": 13.0}, "rev-vdW-DF2 against r²SCAN+rVV10": {"on_each_member's_sign": {"agree": 3, "disagree": 0}, "on_each_pair's_order": {"agree": 2, "disagree": 0, "too_close_to_tell": 1}, "mean_difference": 0.18, "mean_absolute_difference_as_percent_of_the_mean_size": 12.3, "mean_absolute_difference_in_changes_between_members_as_percent_of_their_mean_size": 17.4}, "ωB97M-V against r²SCAN+rVV10": {"on_each_member's_sign": {"agree": 3, "disagree": 0}, "on_each_pair's_order": {"agree": 2, "disagree": 0, "too_close_to_tell": 1}, "mean_difference": -0.0367, "mean_absolute_difference_as_percent_of_the_mean_size": 3.0, "mean_absolute_difference_in_changes_between_members_as_percent_of_their_mean_size": 47.8}, "RPBE against r²SCAN+rVV10": {"on_each_member's_sign": {"agree": 3, "disagree": 0}, "on_each_pair's_order": {"agree": 2, "disagree": 0, "too_close_to_tell": 1}, "mean_difference": 0.603, "mean_absolute_difference_as_percent_of_the_mean_size": 41.3, "mean_absolute_difference_in_changes_between_members_as_percent_of_their_mean_size": 17.4}}}]}